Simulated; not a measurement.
{"formula": "NiTiO3", "space_group": "R-3", "property": "the optical frequencies, with the atoms that move in each", "method": {"name": "lattice dynamics at Γ, starting from the crystal as relaxed in HSE06+D3", "program": "our DFT code", "run_in": "HSE06+D3", "as_run": ["Our DFT code calculated the vibrations at Γ by perturbation theory in HSE06+D3, for the relaxed crystal, in its magnetic order. The force constants come from a coarser k-mesh than usual, on which soft polar vibrations come out too soft."], "in_general": "The harmonic frequencies at the zone centre of the primitive cell are calculated in the ground state's own method and magnetic order, for a metal or an insulator. They leave out the longitudinal shift, anharmonicity and the rest of the zone, so they can't show that a crystal is stable. Against 15 or more crystals' measurements, r²SCAN's and HSE06's highest frequency was typically 2 or 3% off, more if soft. Our DFT code gives the force constants, or VASP the forces on displaced atoms, from which our own scripts take them. The scripts impose the crystal's symmetry and the acoustic sum rule, and find the modes."}, "notes": ["Our DFT code calculated the vibrations at Γ by perturbation theory in HSE06+D3, for the relaxed crystal, in its magnetic order. The force constants come from a coarser k-mesh than usual, on which soft polar vibrations come out too soft."], "caution": "Some of these results are doubtful; see the notes after them.", "structure": {"cell": {"a": 4.995, "c": 13.662}, "sites": [["Ni", "6c", 0, 0, 0.1493], ["Ti", "6c", 0, 0, 0.3558], ["O", "18f", 0.0163, 0.7014, 0.2535]], "relaxed_in": "HSE06+D3", "starting_structure": "a measured one from the Crystallography Open Database"}, "values": {"lowest_optical_vibration_at_Γ_in_cm⁻¹": 198, "highest_vibration_at_Γ_without_the_longitudinal_shift_in_cm⁻¹": 738}, "notes_on_the_results": {"notes": ["Optical vibrations at Γ in cm⁻¹, each with the element that has the largest share of its kinetic energy: 198 (81% Ni), 237 (×2, 90% Ni), 244 (×2, 48% Ni), 251 (80% Ti), 287 (54% Ni), 298 (×2, 96% O), 320 (×2, 80% O), 355 (×2, 54% Ti), 387 (57% O), 403 (99% O), 444 (×2, 94% O), 482 (×2, 72% O), 494 (98% O), 517 (73% O), 559 (×2, 88% O), 634 (×2, 86% O), 715 (96% O), 738 (99% O). In a polar crystal these are the transverse frequencies.", "Each element's frequency in cm⁻¹, if one of its atoms moved in every primitive cell, all in step, with the other atoms held, as a root mean square over sites and directions: Ni 233, Ti 353 and O 480. The root mean square of all the frequencies at Γ, with the three acoustic ones as zero, is 417 cm⁻¹."], "on_the_method": {"caveats": ["D3's coefficients change steeply with this crystal's size, which may have given it a false cell, energy, modulus or magnetic order."]}}, "run_times": {"this_calculation": ["Our DFT code, HSE06+D3 DFPT Γ-point phonons with their ground state (20 atoms, 25 k-points, spin-polarised): 76 min on 16 vCPUs (AMD EPYC)."]}}